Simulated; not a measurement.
{"formula": "Pt3In2Sn", "space_group": "Cmcm", "property": "Mössbauer parameters", "of": {"nucleus": "119Sn"}, "method": {"name": "r²SCAN", "program": "dft", "known_error": "In our tests its isomer shifts missed 27 measured ones by 0.12 mm/s on average, and its splittings were typically a quarter off, and too large for tin(II)."}, "notes": ["The parameters are for atoms at rest. Velocities are for the γ ray of 23.87 keV. The splitting has the sign of eQVzz, for the excited level's tabulated quadrupole moment Q of −132 mb (Stone, IAEA, INDC(NDS)-0833, 2021).", "The isomer shift is against CaSnO₃ or SnO₂, from the density at the nucleus by a straight line that is fitted to the measured shifts of 27 sites. How well it ranks similar crystals hasn't been tested.", "Spin–orbit coupling is left out, which can move the gradients at and beside Pt, In and Sn. In our tests it moved some heavy elements' by next to nothing, and Bi's in Bi₂Se₃ by over half."], "values": {"sites": {"Sn": {"isomer_shift_mm_per_s": 1.76, "quadrupole_splitting_mm_per_s": -0.53, "Vzz_1e21_V_per_m2": 6.09, "asymmetry": 0.51, "Vzz_axis": "along c"}}}, "structure": {"cell": {"a": 12.384, "b": 7.095, "c": 5.541}, "sites": [["Pt", "4a", 0, 0, 0], ["Pt", "8e", 0.3386, 0, 0], ["In", "8g", 0.1697, 0.1627, 0.25], ["Sn", "4c", 0, 0.6712, 0.25]], "relaxed_in": "r²SCAN", "starting_structure": "a guess, made by putting other elements into another crystal's structure, and relaxing or resizing it with learned potentials"}, "ground_state": {"method": "r²SCAN", "program": "dft", "energy_above_hull_meV_per_atom": 0, "magnetic_order": "none"}, "notes_on_the_results": {"notes": ["By Löwdin's projections, Sn's valence shell holds 1.45 s and 2.49 p electrons, of which the p orbital along the axis of Vzz holds 0.79 electrons, and the two across it 0.85 each on average. These counts move charge from anions to cations, so they compare only between sites with like neighbours, and to about 0.03 electron. In our tests an imbalance of under 0.2 electron followed the gradient poorly. In a few test crystals an s electron was worth about +3.6 mm/s of shift, and a p electron −0.4."]}, "run_times": {"this_property": ["r²SCAN single point with electric field gradients (12 atoms, 864 k-points): 20 s on 16 vCPUs (AMD EPYC).", "r²SCAN single point with electric field gradients (12 atoms, 360 k-points): 39 s on 4 vCPUs (AMD EPYC).", "r²SCAN single point (12 atoms, 360 k-points): 54 s on 4 vCPUs (AMD EPYC).", "Together these used 12 vCPU-minutes."]}}